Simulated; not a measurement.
{"property": "capture of carriers at a defect's level", "host": "α-quartz SiO₂", "formula": "SiO2", "space_group": "P3_221", "defect": "C on a site of Si next to an interstitial Cu", "symbol": "C_Si–Cu_i", "level": "(0/-1)", "method": "Every value is calculated by DFT, and not measured, in our plane-wave PAW DFT code. Each is under its method's name: the screened hybrid HSE06; DD-r²SCAN, which is r²SCAN with a share of 1/ε∞ = 0.417 of unscreened exact exchange; the middle-range hybrid HISS; or plain r²SCAN, whose gap is too narrow. The cell has 144 sites, on r²SCAN's lattice, with one mean-value k-point and smooth cutoffs centred on 510 eV (HSE06 and HISS) and 540 eV (DD-r²SCAN and r²SCAN). Each charge's start came from a search of many sites, shapes and spins in r²SCAN and HSE06, on an earlier build. HSE06 relaxed those starts. To find two states that a downhill path joins, one charge's structure is then given the other charge and relaxed. Each method relaxed both states at those spins, and followed each along the line through the minima, with closed shells kept unpolarised. Lower electronic states were searched for at both minima's structures, and not at the other points. The points take a looser SCF tolerance than the default, which moved a test's energy by under 0.2 meV. Where the carrier leaves its orbital on the defect, the difference of the two curves is extended as a straight line. Levels have Kumagai and Oba's correction (Phys. Rev. B 89, 195205), and count from that method's own band edges. The ions beyond the cell are added, as a second vibration that a point charge displaces, to the relaxation energies, Huang–Rhys factors, light, barriers and cross-sections. Cross-sections follow Alkauskas, Yan and Van de Walle (Phys. Rev. B 90, 075202), on each method's anharmonic curves. All take HSE06's electron–phonon coupling with the bands within 26 meV of the edge, uncorrected for the cell's charge, and a point charge's Sommerfeld factor at HSE06's harmonic mean mass. That analysis is by our own code. There is no spin–orbit coupling, dispersion term, vibrational entropy or narrowing of the gap by vibrations.", "lab_check": {"result": "This kind missed most of the marks that were set before it was compared with measurements. Only its levels passed. The figures are HSE06's, mostly for Si, Ge and GaN, and no gate oxide or silicon nitride was checked.", "levels": "Passed in HSE06 and DD-r²SCAN, and missed in the other two. 55 of 57 were found, and missed by 0.13 eV on average (10% of the gap), and by up to 0.67. DD-r²SCAN's missed by 0.13, HISS's by 0.18 and r²SCAN's by 0.28. Differences within a host missed by 0.14 eV, which is 90% of their mean size, though those over 0.2 eV had the right sign in 93% of pairs. The only three in oxides (Ga₂O₃ and ZnO) were all about 0.4 eV too shallow (34 to 71% of their depth). HSE06's gaps of GaN and AlN are 8% too narrow, and the other hybrids' 5 to 16% too wide. Oxides' gaps may be further off.", "relaxation_energies": "Missed. 20 were too large by 0.17 eV on average (53% of the measured mean), as an offset and not a factor, and the other hybrids' were larger still. In GaN about 0.07 eV of that comes from how the measured ones are defined. Changes within a host were good to 28%, and those over 0.1 eV had the right sign in 96% of pairs. Ten phonon energies were 37% too low, largely as they leave out the ions beyond the cell.", "light": "Missed. All 16 energies were too low, by 0.45 eV on average (17%; DD-r²SCAN's missed by 12% and HISS's by 11%) and by up to 1.3 in ZnO, though changes over 0.2 eV within a host all had the right sign. Ten widths in GaN were within 11% on average, but their order was unreliable.", "cross_sections": "Missed badly. 30 of 44 got a value. The 16 that release under three times their relaxation energy were off by a median factor of 10, and by up to 10⁵. The other 14 were off by a median factor of about 6,000, and by up to 10¹⁰ or more, nearly all too low, as were all 7 at attractive centres.", "barriers": "Missed. The cross-sections' own had a value for only 11, which missed by 0.02 eV on average, or as much as their size. Of the 16 classical barriers on the curves, 8 were under 0.1 eV, and the rest were 0.12 to 2.3 eV. So a high barrier or a small cross-section here doesn't show that the real capture is slow."}, "known_error": "A random sample, of 69 levels of 25 defects, was repeated in HSE06 in a cell about twice as large, at one k-point. In gaps over 2 eV the levels moved by 0.3% of the gap on average, the relaxation energies by 1.5% of their mean and the barriers by 5% of theirs. In narrower gaps those were 1.3%, 7% and 27%, the last mostly in a few cases. Cross-sections typically moved under twofold, but at worst by over 10⁵ (in Ge). By the later, fuller set of those repeats, about one in nine distances between the minima, and one in seven Huang–Rhys factors, moved by 10% or more. Searching 26 crossings in all coordinates changed their barriers by about 20% of their mean, and lowered 5 by over 0.1 eV. In a small cell, VASP's HSE06 repeated 172 sums of the two relaxation energies to 0.3% of their mean in the wider gaps, and to 0.5% in the narrower. In one more it ended in another electronic state, and was 55% higher. A barrier that rests on an extended curve is rough. Searching 61 defects again, with three times the random moves, found a lower state at 7 of their 183 stable charges (4%).", "definitions": "Q is the mass-weighted distance along the straight line from the higher charge's minimum (x = 0) to the lower's (x = 1). A charge's relaxation energy is its energy at the other's structure above its own minimum. Its phonon energy is from the cell's curvature along Q about that minimum, and its Huang–Rhys factor counts the phonons in its relaxation. A barrier on the curves is the least classical energy at which the two states meet, with the carrier at its band's edge. Tunnelling or a crossing off the line can make a real activation energy far lower, and a repulsive centre's field adds to it. Marcus's is (released − λ)²/4λ, for the mean relaxation energy λ, where the two are within twofold. A capture is inverted if it releases more than the final charge's relaxation energy. Light's energies are vertical ones, between the level and that band's edge. They're given where they lie in the gap and both charges keep the carrier on the defect, and don't show that it glows. A width is at half height, for a Gaussian. It takes one vibration along the line for all those in the cell, and so is narrower than they would give wherever soft and stiff ones both take part. A cross-section is for direct capture by many phonons alone, into one final structure, and is the coefficient over √(3kT/m), with the density-of-states mass. It leaves out capture through excited or hydrogen-like states, other vibrations, Auger capture and light, so a real one can be far larger. The carrier is taken to be in its band, though many oxides trap holes by themselves. A host's atom between the sites, with an empty site beside it, has sometimes just swung aside by about 1 Å, with its bonds whole. A small v is a vacancy.", "notes_with_values_in_HSE06_unless_they_name_another_method": ["Some of these results are doubtful; see the notes after them."], "band_gap_eV": {"HSE06": 7.82, "DD-r²SCAN": 10.58, "HISS": 8.97, "r²SCAN": 6.61}, "level_above_valence_band_eV": {"HSE06": 4.23, "DD-r²SCAN": 6.33, "HISS": 4.95, "r²SCAN": 3.35}, "distance_between_the_minima_u½Å": {"HSE06": 4.03, "DD-r²SCAN": 4.32, "HISS": 4.02, "r²SCAN": 4.36}, "longest_move_of_an_atom_Å": {"HSE06": 0.42, "DD-r²SCAN": 0.42, "HISS": 0.41, "r²SCAN": 0.46}, "part_of_each_relaxation_energy_from_ions_beyond_the_cell_eV": 0.33, "states": [{"charge": 0, "net_spin_μB": 1, "structure_in_HSE06": "One O lies between the sites, with 1 C at 1.18 Å, 6 O at 2.22 to 2.77 Å and 1 Si at 2.64 Å. One Cu lies 0.83 Å from a 2-fold site of O, with 2 O at 1.84 to 2.27 Å and 1 Si at 2.28 Å. One C lies between the sites, with 3 O at 1.18 to 1.34 Å. A 4-fold site of Si is empty, 2.34 Å from the O, 1.31 Å from the Cu and 1.39 Å from the C.", "relaxation_energy_eV": {"HSE06": 1.0, "DD-r²SCAN": 1.04, "HISS": 1.03, "r²SCAN": 1.0}, "phonon_energy_meV": {"HSE06": 23, "DD-r²SCAN": 23, "HISS": 23, "r²SCAN": 22}, "Huang_Rhys_factor": {"HSE06": 32.0, "DD-r²SCAN": 34.0, "HISS": 33.0, "r²SCAN": 33.0}}, {"charge": -1, "net_spin_μB": 0, "structure_in_HSE06": "One O lies between the sites, with 1 C at 1.32 Å and 1 Si at 1.65 Å. One O lies between the sites, with 1 C at 1.19 Å, 6 O at 2.21 to 2.82 Å and 2 Si at 2.75 to 2.81 Å. One Cu lies 0.91 Å from a 2-fold site of O, with 1 O at 1.85 Å and 1 Si at 2.19 Å. One C lies between the sites, with 3 O at 1.19 to 1.33 Å. A 4-fold site of Si is empty, 1.73 Å from the O, 2.20 Å from the O and 1.43 Å from the Cu. A 2-fold site of O is empty, 1.03 Å from the O, 1.72 Å from the O and 2.72 Å from the Cu. The two empty sites are 1.62 Å apart.", "relaxation_energy_eV": {"HSE06": 1.09, "DD-r²SCAN": 1.07, "HISS": 1.11, "r²SCAN": 1.11}, "phonon_energy_meV": {"HSE06": 21, "DD-r²SCAN": 22, "HISS": 22, "r²SCAN": 20}, "Huang_Rhys_factor": {"HSE06": 38.0, "DD-r²SCAN": 37.0, "HISS": 38.0, "r²SCAN": 41.0}}], "electron_capture": {"reaction": "C_Si–Cu_i(0) + e⁻ → C_Si–Cu_i(-1)", "centre": "neutral", "energy_released_eV": {"HSE06": 3.59, "DD-r²SCAN": 4.25, "HISS": 4.02, "r²SCAN": 3.25}, "barrier_on_the_curves_eV": {"HSE06": 2.19, "DD-r²SCAN": "over 2.5", "HISS": "over 2.5", "r²SCAN": 1.67}, "Marcus's_barrier_eV": {"HSE06": 1.55, "DD-r²SCAN": 2.44, "HISS": 2.04, "r²SCAN": 1.15}, "emitted_light_eV": {"HSE06": 2.5, "DD-r²SCAN": 3.19, "HISS": 2.91, "r²SCAN": 2.14}, "its_width_at_0_K_eV": {"HSE06": 0.55, "DD-r²SCAN": 0.54, "HISS": 0.56, "r²SCAN": 0.55}, "absorbed_light_that_frees_the_carrier_eV": {"HSE06": 4.59, "DD-r²SCAN": 5.29, "HISS": 5.05, "r²SCAN": 4.25}, "doubts_on_the_cross_section": "In HSE06 the capture releases over three times its relaxation energy, where one vibration gives far too little, and other routes usually take over.", "direct_multiphonon_cross_section_at_300_K_cm²": {"HSE06": "under 1e-24", "DD-r²SCAN": "under 1e-24", "HISS": "under 1e-24", "r²SCAN": 2.8e-23}, "in_HSE06": {"coupling_eV_per_u½Å": 0.018, "coupling_taken_at": "C_Si–Cu_i(-1)", "Sommerfeld_factor_at_300_K": 1.0}}, "hole_capture": {"reaction": "C_Si–Cu_i(-1) + h⁺ → C_Si–Cu_i(0)", "centre": "attractive", "energy_released_eV": {"HSE06": 4.23, "DD-r²SCAN": 6.33, "HISS": 4.95, "r²SCAN": 3.35}, "barrier_on_the_curves_eV": {"HSE06": "over 2.5", "DD-r²SCAN": "over 2.5", "HISS": "over 2.5", "r²SCAN": "not found, as too few points count"}, "Marcus's_barrier_eV": {"HSE06": 2.43, "DD-r²SCAN": "over 2.5", "HISS": "over 2.5", "r²SCAN": 1.26}, "emitted_light_eV": {"HSE06": 3.23, "DD-r²SCAN": 5.29, "HISS": 3.92, "r²SCAN": 2.36}, "its_width_at_0_K_eV": {"HSE06": 0.53, "DD-r²SCAN": 0.53, "HISS": 0.53, "r²SCAN": 0.52}, "absorbed_light_that_frees_the_carrier_eV": {"HSE06": 5.32, "DD-r²SCAN": 7.39, "HISS": 6.06, "r²SCAN": 4.46}, "doubts_on_the_cross_section": "In HSE06 the capture releases over three times its relaxation energy, where one vibration gives far too little, and other routes usually take over. An attractive centre often captures much faster through its hydrogen-like states.", "direct_multiphonon_cross_section_at_300_K_cm²": {"HSE06": "under 1e-24", "DD-r²SCAN": "under 1e-24", "HISS": "under 1e-24"}, "in_HSE06": {"coupling_eV_per_u½Å": 0.018, "coupling_taken_at": "C_Si–Cu_i(0)", "Sommerfeld_factor_at_300_K": 63.0}}, "agreement_between_methods": {"the_level_lies": {"in the gap's upper half": "HSE06, DD-r²SCAN, HISS and r²SCAN"}, "the_lower_barrier_on_the_curves_is": {"the electron's": "HSE06", "neither, within 0.05 eV or both too high": "DD-r²SCAN and HISS"}, "the_electron's_capture_is": {"inverted": "HSE06, DD-r²SCAN, HISS and r²SCAN"}, "the_hole's_capture_is": {"inverted": "HSE06, DD-r²SCAN, HISS and r²SCAN"}, "range_of_λ_among_the_hybrids_as_percent_of_its_mean": 2}, "atoms_in_HSE06": {"orbital_that_takes_the_carrier": "By Löwdin's projections at x = 0.5 and one k-point, which can make like atoms differ, it has 70% on Cu1 (mostly d) and 15% on Si1 (mostly p), and 1% on the half of the atoms that is furthest from the defect.", "bonds_and_near_distances_that_change_most_Å_from_0_to_-1": ["O3–Cu1 2.266 → 2.770", "Si1–Cu1 2.276 → 2.189", "Si1–O7 1.632 → 1.678", "Si1–O5 1.633 → 1.675", "Si1–O6 1.633 → 1.675", "Si2–O3 1.690 → 1.650"], "columns": "atom | place at x = 0, in Å from the defect's middle | move to x = 1, in Å | moments at x = 0 and 1, in μB | Bader charges likewise", "nearest_atoms": ["O1 | 1.42 -0.77 -0.69 | -0.22 0.03 -0.12 | 0.01 0.00 | -1.25 -1.27", "Cu1 | -1.73 0.66 0.42 | -0.13 -0.09 0.10 | 0.68 0.00 | 0.69 0.27", "C1 | 0.84 -0.07 0.06 | 0.07 0.09 0.00 | 0.00 0.00 | 2.39 2.41", "O2 | 0.54 -0.35 1.32 | 0.22 0.05 0.01 | 0.01 0.00 | -1.41 -1.43", "O3 | 0.37 1.14 -0.29 | 0.36 0.17 0.16 | 0.04 0.00 | -1.42 -1.45", "O4 | -1.60 -0.94 -0.48 | -0.02 -0.07 0.05 | 0.01 0.00 | -1.55 -1.56", "Si1 | -1.65 2.35 1.95 | -0.01 -0.09 -0.05 | 0.12 0.00 | 2.56 2.27", "Si2 | 0.94 2.23 -1.46 | 0.07 0.04 0.01 | 0.00 0.00 | 3.34 3.34", "O5 | -2.52 1.92 3.26 | 0.05 0.10 0.08 | 0.03 0.00 | -1.68 -1.69", "O6 | -0.14 2.61 2.51 | 0.00 0.01 0.00 | 0.02 0.00 | -1.67 -1.67", "O7 | -2.16 3.78 1.35 | 0.03 0.01 0.03 | 0.03 0.00 | -1.68 -1.69"]}, "curves_in_HSE06": {"columns": "x | Q in u½Å | the cell's energy in eV above its own minimum, of C_Si–Cu_i(0) | of C_Si–Cu_i(-1). Brackets mark a point that the curve leaves out, as one charge's electrons are changing their state there or before it, and a dash one that wasn't obtained.", "points": ["-1.17 | -4.72 | 2.651 | 5.119", "-0.93 | -3.73 | 1.447 | 3.622", "-0.67 | -2.68 | 0.646 | 2.450", "-0.41 | -1.67 | 0.216 | 1.629", "0.00 | 0.00 | 0.000 | 0.754", "0.25 | 1.01 | 0.054 | 0.422", "0.50 | 2.01 | 0.193 | 0.193", "0.75 | 3.02 | 0.398 | 0.051", "1.00 | 4.03 | 0.668 | 0.000", "1.42 | 5.72 | 1.337 | 0.182", "1.74 | 7.03 | 2.121 | 0.640", "2.06 | 8.29 | 3.189 | 1.429", "2.37 | 9.56 | 4.624 | 2.620"]}, "repeats": {"HSE06_in_72_sites_at_one_k_point": {"note": "An atom ended 0.3 Å from its start.", "level_above_valence_band_eV": 4.22, "distance_u½Å": 3.31, "relaxation_energies_eV": [0.99, 1.08], "barriers_eV": {"electron": 1.89, "hole": "over 2.5"}, "sum_of_that_cell's_own_two_relaxation_energies_at_those_structures_eV": {"HSE06 in our DFT code": 1.239, "HSE06 in VASP 6.6.1, at 600 eV": 1.244, "the RPA on HSE06's orbitals, in our DFT code, for which one k-point is rough, above all in a narrow gap": 1.297}}, "HSE06_in_288_sites_at_one_k_point": {"level_above_valence_band_eV": 4.22, "distance_u½Å": 3.54, "relaxation_energies_eV": [0.98, 1.05], "barriers_eV": {"electron": 2.21, "hole": "over 2.5"}, "cross_sections_at_300_K_cm²": {"electron": "under 1e-24", "hole": "under 1e-24"}}}, "host_crystal": {"primitive_cell_Å": ["4.9192 0.0000 0.0000", "-2.4596 4.2602 0.0000", "0.0000 0.0000 5.4160"], "supercell_matrix": [[-2, 1, 0], [-2, -3, 0], [2, 1, 2]], "nearest_image_Å": 13, "means_over_directions_in_r²SCAN": {"optical_permittivity": 2.4, "static_permittivity": 4.5, "mean_longitudinal_optical_phonon_meV": 124}, "masses_of_one_band_and_valley_in_HSE06": {"electron": {"density_of_states": 0.49, "harmonic_mean": 0.49}, "hole": {"density_of_states": 4.2, "harmonic_mean": 3.0}}}, "notes_on_the_results": {"notes_with_values_in_HSE06_unless_they_name_another_method": ["This C_Si–Cu_i(0) lies 0.99 eV above the lowest that was found at that charge, and so is metastable. The level between the two charges' lowest states is at 5.22 eV from the valence band's edge.", "In C_Si–Cu_i(0), C has left its site.", "In C_Si–Cu_i(-1), C has left its site.", "A level that involves a strongly relaxed state can depend on the cell. "]}, "run_times": ["HSE06 relaxation and search for lower electronic states in our DFT code, 4 runs (145 atoms): 20 to 34 s each on one H100.", "HSE06 in our DFT code: both charges' relaxations, the points of both curves, and the searches for lower electronic states, 3 runs (73 to 289 atoms): 84 to 411 s each on one H100.", "HSE06 relaxation of the perfect supercell, and band edges in the primitive cell, in our DFT code, 3 runs (72 to 288 atoms): 14 to 18 s each on one H200.", "HSE06 electron–phonon couplings with the band edges in our DFT code, 2 runs (145 to 289 atoms): 118 to 381 s each on one H100.", "DD-r²SCAN in our DFT code: both charges' relaxations, the points of both curves, and the searches for lower electronic states (145 atoms): 276 s on one H100.", "DD-r²SCAN relaxation of the perfect supercell, and band edges in the primitive cell, in our DFT code (144 atoms): 14 s on one H200.", "HISS in our DFT code: both charges' relaxations, the points of both curves, and the searches for lower electronic states (145 atoms): 325 s on one H100.", "HISS relaxation of the perfect supercell, and band edges in the primitive cell, in our DFT code (144 atoms): 24 s on one H200.", "r²SCAN in our DFT code: both charges' relaxations, the points of both curves, and the searches for lower electronic states (145 atoms): 579 s on 32 vCPUs (AMD EPYC 9755).", "r²SCAN relaxation of the perfect supercell, and band edges in the primitive cell, in our DFT code (144 atoms): 10 s on 32 vCPUs (AMD EPYC).", "two points in the RPA on HSE06's orbitals in our DFT code, in the small cell, 2 runs (73 atoms): 127 to 212 s each on one H100."]}